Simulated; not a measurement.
{"formula": "MgO", "crystal": "MgO", "space_group": "Fm-3m", "property": "how much a point defect lowers the lattice thermal conductivity", "of": {"defect": "P between the atoms", "charge": -1, "unpaired_electrons": 0, "masses_amu": {"P": 31.0}, "1e20_per_cm3_as_percent_of_the_atoms": 0.092}, "series": ["Defects between the atoms in MgO, at a charge of −1, as scatterers of heat", "P between the atoms in MgO, at each charge, as a scatterer of heat", "P between the atoms in different crystals, at a charge of −1, as a scatterer of heat"], "method": {"programs": "VASP 6.6.1 for the forces, phono3py 4.13 for three-phonon scattering and the Boltzmann equation, FourPhonon 1.3 for four-phonon scattering, and our own scripts for the sum over the three lowest branches, isotope scattering (by Tamura's formula), relaxations, force constants and T-matrix", "steps": ["The defect's spin and starting structure were taken from a separate search of ours in VASP, among several structures. By that search's energies in r²SCAN, set against HSE06's band edges, this is its stable charge for Fermi levels from 4.01 to 6.03 eV above the valence-band top, in a gap of 6.54 eV.", "It was relaxed in r²SCAN in supercells of 64 and 216 sites, and from r²SCAN's structure in HSE06 and in PBEsol in 64, each at that method's own lattice constants, in a uniform background charge. Since one k-point can distort a defect in the small supercell, r²SCAN relaxed it there with 4 symmetric ones, and the force that one alone then leaves was taken out of the other two methods' relaxations. Its distances and stretching constants are given for the large supercell in r²SCAN, and for the small one in the other two.", "In each of those, force constants were calculated for the guest and its first neighbours, and for any far-moved or spin-bearing atoms and their neighbours, by moves of ±0.02 Å, with symmetry used for equivalent atoms. In r²SCAN's small supercell that was done for the nearest 21 atoms, out to about the second neighbours, and every method takes the outer ones' part from there. HSE06 and PBEsol take the change from the small supercell to the large one from r²SCAN. Further out, to about 8 Å, the change in the force constants comes from the defect's strain and the pure crystal's third-order constants.", "Each phonon's rate of scattering is the T-matrix's, which holds to all orders for one defect in an endless crystal (after Mingo and others, 2010). It's averaged over the defect's orientations, multiplied by the concentration, and added to the phonon's other rates. A rate that is given for a frequency is a weighted mean over the phonons within about 12% of it, each scaled to it as the fourth power (or within about 20% and as the square, for the pure crystal's). So near a sharp resonance it can be far from the rate at that very frequency. Mass and bonds interfere, so their separate parts don't add up to the whole. A resonance here is a frequency at which one scattering channel's phase shift rises through an odd multiple of π/2, where that channel scatters as strongly as it can. It may be sharp or very broad, and is counted only if the shift goes on by at least 0.1π before it falls back. The shifts are found with the crystal's spectrum smoothed over about 0.2% of its highest frequency, so a resonance that needs a sharper feature of that spectrum, such as a flat band's edge, isn't counted. In 200 tests on coarser grids of frequencies and wavevectors, 96% gave the same result within 3%. In the others the lowest resonance moved by up to 60%, or was found on only one grid.", "The pure crystal was relaxed in each method, at 0 K and with no thermal expansion. HSE06's was relaxed in r²SCAN with the hybrid's change in the forces and stress added, as found in a supercell of 64 atoms.", "Its harmonic force constants come from moving each atom by ±0.02 Å, in r²SCAN in a supercell of 216 atoms. HSE06's and PBEsol's are those, plus the method's own difference from r²SCAN in 64 atoms. Each supercell has one k-point, away from Γ, and a cutoff of 420 eV. The dipoles' long-range part has VASP's Born charges in PBEsol, and the electronic permittivity in r²SCAN from our DFT code. It's multiplied by 1.01 in HSE06 and 0.92 in PBEsol, as fitted to their distant force constants.", "Its third- and fourth-order constants were fitted to the forces in small, randomly shaken supercells, in r²SCAN and in PBEsol. HSE06 has no fit of its own. It takes r²SCAN's, with the third order multiplied by 0.98, the ratio of the two methods' cubic forces in one shaken supercell.", "The conductivity is the lattice's alone, with three-phonon, four-phonon and natural isotope scattering, and is a mean over directions unless one is named. Relaxation times were summed over a mesh of 29,791 wavevectors, except in the three lowest branches, which our own script summed over 6,000 distinct ones that crowd towards Γ. There the three- and four-phonon rates are interpolated, with the three-phonon ones near Γ calculated on meshes two and four times as fine. For longer waves than were calculated, both are taken to fall as the square of the frequency. What the full solution of the Boltzmann equation adds to the relaxation times' result was taken from a mesh of 9,261 wavevectors, and the tunnelling between branches was added."], "known_error": "This method missed our pass mark against measurements at 300 K. For 11 impurities that give few free carriers, r²SCAN's added thermal resistivity is typically off by a factor of 1.6, either way, where the mark was 1.5. The worst three are off by 2.5 to 3, and the conductivity itself typically by 22%. Of 21 pairs of their samples that differ clearly, 15 are in the right order. A twelfth impurity gave no result. No oxide or interstitial is in that check. It's much worse for dopants that give free carriers. For five in Si, 3C-SiC and GaN, the measured added resistivity is typically four times r²SCAN's, and can be far more, probably because the carriers' own scattering is left out. So these values aren't those of a crystal with that many free carriers. The change in the force constants is cut off beyond the nearest atoms, in every method alike. Against r²SCAN's own forces for a frozen sound wave, on ten dopants, that put the bonds' part of the scattering off by about 10% in the middle of the acoustic band, and by a typical factor of 1.5 (2.7 at worst) at the lowest frequencies tested, either way. Against published calculations of 12 defects, r²SCAN's added resistivity is within 40% for nine. For three shallow dopants it's about two to four times smaller than theirs, which we haven't explained."}, "results": {"r²SCAN": {"mean_conductivity_at_300_K_without_free_carriers_W_per_m_K": {"pure": 50.4, "1e17 per cm³": 50.3, "1e18 per cm³": 49.8, "1e19 per cm³": 45.7, "1e20 per cm³": 28.0, "1e21 per cm³": 9.16}, "defects_per_cm3_that_lower_it_by": {"a tenth": 1.1e+19, "half": 1.3e+20}, "with_1e20_defects_per_cm3": {"fall_at_300_K_percent": 44, "added_thermal_resistivity_at_300_K_m_K_per_kW": 16, "conductivity_at_300_K_with_part_of_the_scattering_W_per_m_K": {"the change of the bonds alone, as if the guest had no mass": 27.6}, "other_conductivities_W_per_m_K": {"at 200 K": {"pure": 81.8, "with_defects": 35.4}, "at 400 K": {"pure": 36.0, "with_defects": 23.1}, "at 600 K": {"pure": 22.3, "with_defects": 16.6}, "with boundaries that limit free paths to 20 nm, at 300 K": {"pure": 19.7, "with_defects": 13.4}, "with boundaries that limit free paths to 100 nm, at 300 K": {"pure": 32.9, "with_defects": 18.9}, "with boundaries that limit free paths to 1000 nm, at 300 K": {"pure": 44.2, "with_defects": 23.7}}, "below_which_half_of_the_heat_is_carried_by_relaxation_times_at_300_K": {"frequency_THz": {"pure": 6.9}, "free_path_nm": {"pure": 33}}, "mean_scattering_rates_of_phonons_at_300_K_per_ns": {"2 THz": {"by_the_defects": 18, "by_their_bonds_alone": 17, "in_the_pure_crystal": 55}, "3 THz": {"by_the_defects": 160, "by_their_bonds_alone": 150, "in_the_pure_crystal": 140}, "4 THz": {"by_the_defects": 420, "by_their_bonds_alone": 430, "in_the_pure_crystal": 300}, "6 THz": {"by_the_defects": 430, "by_their_bonds_alone": 450, "in_the_pure_crystal": 330}, "8 THz": {"by_the_defects": 240, "by_their_bonds_alone": 240, "in_the_pure_crystal": 370}, "12 THz": {"by_the_defects": 320, "by_their_bonds_alone": 330, "in_the_pure_crystal": 540}}}, "lowest_resonance": {"frequency_THz": 3.5}, "the_guest's_neighbours": [{"to": "1 O", "distance_Å": 1.64, "stretching_constant_eV_per_Å2": 28.9}, {"to": "3 Mg", "distance_Å": 2.23, "stretching_constant_eV_per_Å2": 12.9}], "principal_stiffnesses_against_moving_that_atom_alone_eV_per_Å2": {"P": [21.6, 21.6, 41.5]}}, "HSE06": {"mean_conductivity_at_300_K_without_free_carriers_W_per_m_K": {"pure": 51.2, "1e17 per cm³": 51.2, "1e18 per cm³": 50.7, "1e19 per cm³": 46.5, "1e20 per cm³": 28.7, "1e21 per cm³": 9.44}, "defects_per_cm3_that_lower_it_by": {"a tenth": 1.1e+19, "half": 1.3e+20}, "with_1e20_defects_per_cm3": {"fall_at_300_K_percent": 44, "added_thermal_resistivity_at_300_K_m_K_per_kW": 15, "conductivity_at_300_K_with_part_of_the_scattering_W_per_m_K": {"the change of the bonds alone, as if the guest had no mass": 28.2}, "other_conductivities_W_per_m_K": {"at 200 K": {"pure": 83.3, "with_defects": 36.3}, "at 400 K": {"pure": 36.7, "with_defects": 23.6}, "at 600 K": {"pure": 22.6, "with_defects": 16.9}, "with boundaries that limit free paths to 20 nm, at 300 K": {"pure": 19.8, "with_defects": 13.5}, "with boundaries that limit free paths to 100 nm, at 300 K": {"pure": 33.2, "with_defects": 19.0}, "with boundaries that limit free paths to 1000 nm, at 300 K": {"pure": 44.8, "with_defects": 24.1}}, "below_which_half_of_the_heat_is_carried_by_relaxation_times_at_300_K": {"frequency_THz": {"pure": 6.8}, "free_path_nm": {"pure": 34}}, "mean_scattering_rates_of_phonons_at_300_K_per_ns": {"2 THz": {"by_the_defects": 16, "by_their_bonds_alone": 15, "in_the_pure_crystal": 53}, "3 THz": {"by_the_defects": 130, "by_their_bonds_alone": 120, "in_the_pure_crystal": 130}, "4 THz": {"by_the_defects": 430, "by_their_bonds_alone": 440, "in_the_pure_crystal": 290}, "6 THz": {"by_the_defects": 420, "by_their_bonds_alone": 450, "in_the_pure_crystal": 330}, "8 THz": {"by_the_defects": 240, "by_their_bonds_alone": 240, "in_the_pure_crystal": 370}, "12 THz": {"by_the_defects": 320, "by_their_bonds_alone": 330, "in_the_pure_crystal": 540}}}, "lowest_resonance": {"frequency_THz": 3.6}, "the_guest's_neighbours": [{"to": "1 O", "distance_Å": 1.63, "stretching_constant_eV_per_Å2": 30.7}, {"to": "3 Mg", "distance_Å": 2.21, "stretching_constant_eV_per_Å2": 13.5}, {"to": "3 Mg", "distance_Å": 2.4, "stretching_constant_eV_per_Å2": 5.1}], "principal_stiffnesses_against_moving_that_atom_alone_eV_per_Å2": {"P": [21.3, 21.3, 41.9]}}, "PBEsol": {"mean_conductivity_at_300_K_without_free_carriers_W_per_m_K": {"pure": 50.5, "1e17 per cm³": 50.5, "1e18 per cm³": 50.0, "1e19 per cm³": 45.8, "1e20 per cm³": 28.0, "1e21 per cm³": 9.09}, "defects_per_cm3_that_lower_it_by": {"a tenth": 1.1e+19, "half": 1.3e+20}, "with_1e20_defects_per_cm3": {"fall_at_300_K_percent": 45, "added_thermal_resistivity_at_300_K_m_K_per_kW": 16, "conductivity_at_300_K_with_part_of_the_scattering_W_per_m_K": {"the change of the bonds alone, as if the guest had no mass": 27.5}, "other_conductivities_W_per_m_K": {"at 200 K": {"pure": 81.1, "with_defects": 35.2}, "at 400 K": {"pure": 36.2, "with_defects": 23.1}, "at 600 K": {"pure": 22.3, "with_defects": 16.5}, "with boundaries that limit free paths to 20 nm, at 300 K": {"pure": 20.0, "with_defects": 13.5}, "with boundaries that limit free paths to 100 nm, at 300 K": {"pure": 33.5, "with_defects": 19.1}, "with boundaries that limit free paths to 1000 nm, at 300 K": {"pure": 44.8, "with_defects": 24.0}}, "below_which_half_of_the_heat_is_carried_by_relaxation_times_at_300_K": {"frequency_THz": {"pure": 6.9}, "free_path_nm": {"pure": 30}}, "mean_scattering_rates_of_phonons_at_300_K_per_ns": {"2 THz": {"by_the_defects": 15, "by_their_bonds_alone": 14, "in_the_pure_crystal": 55}, "3 THz": {"by_the_defects": 120, "by_their_bonds_alone": 120, "in_the_pure_crystal": 150}, "4 THz": {"by_the_defects": 430, "by_their_bonds_alone": 440, "in_the_pure_crystal": 290}, "6 THz": {"by_the_defects": 390, "by_their_bonds_alone": 420, "in_the_pure_crystal": 310}, "8 THz": {"by_the_defects": 230, "by_their_bonds_alone": 230, "in_the_pure_crystal": 350}, "12 THz": {"by_the_defects": 320, "by_their_bonds_alone": 330, "in_the_pure_crystal": 550}}}, "lowest_resonance": {"frequency_THz": 3.6}, "the_guest's_neighbours": [{"to": "1 O", "distance_Å": 1.64, "stretching_constant_eV_per_Å2": 27.9}, {"to": "3 Mg", "distance_Å": 2.22, "stretching_constant_eV_per_Å2": 13.0}, {"to": "3 Mg", "distance_Å": 2.4, "stretching_constant_eV_per_Å2": 5.1}], "principal_stiffnesses_against_moving_that_atom_alone_eV_per_Å2": {"P": [20.2, 20.2, 38.5]}}}, "agreement": "At 300 K, 1e20 of these defects per cm³ lower the mean conductivity by 44% in r²SCAN, 44% in HSE06 and 45% in PBEsol. So the methods agree closely on the added resistivity, whose largest value is 1.03 times the smallest. The lowest resonance is at 3.5 THz in r²SCAN, 3.6 THz in HSE06 and 3.6 THz in PBEsol.", "structure": {"host": {"cell_in_Å": {"r²SCAN": {"a": 4.193}, "HSE06": {"a": 4.197}, "PBEsol": {"a": 4.208}}, "sites_in_r²SCAN": [["Mg", "4a", 0.0, 0.0, 0.0], ["O", "4b", 0.5, 0.5, 0.5]], "starting_structure": "a measured one from the Crystallography Open Database"}, "the_guest's_place_in_r²SCAN_as_fractions_of_the_cell": [0.465, 0.965, 0.965], "nearby_atoms_in_r²SCAN_in_Å_from_the_guest_with_x_along_a_and_y_in_the_plane_of_a_and_b": [["P", 0.0, 0.0, 0.0], ["O", 0.95, 0.95, 0.95], ["Mg", -2.21, 0.19, 0.19], ["Mg", 0.19, -2.21, 0.19], ["Mg", 0.19, 0.19, -2.21], ["Mg", 0.09, 2.43, 0.09], ["Mg", 0.09, 0.09, 2.43], ["Mg", 2.43, 0.09, 0.09], ["O", -2.04, -2.04, 0.14], ["O", -2.04, 0.14, -2.04], ["O", 0.14, -2.04, -2.04], ["O", -2.03, 0.16, 2.33], ["O", -2.03, 2.33, 0.16], ["O", 0.16, -2.03, 2.33], ["O", 0.16, 2.33, -2.03], ["O", 2.33, -2.03, 0.16], ["O", 2.33, 0.16, -2.03]]}, "notes": {"on all the methods": ["These values are for this defect alone, spread at random, with no clusters or precipitates. The higher concentrations may be far more than the crystal can dissolve.", "A charged defect comes with free carriers or with other defects that balance its charge, and their own scattering is left out, as is any heat that carriers conduct. For a shallow dopant, the free carriers can scatter more than the dopant does.", "The charge's pull on the ions is included only within the supercell. In 16 tests in r²SCAN, carrying it on to 11 Å by Coulomb's law typically raised the added resistivity by about 10% (from −4 to +21%), so it's probably a little low here, unless other charges screen that pull. The rates at the lowest frequencies typically rose by half, and at most nearly threefold, while some others fell. In 56 more tests it moved the lowest resonance by over 10% in about a tenth, and at most by a factor of two.", "Spin–orbit coupling is left out.", "In r²SCAN, the added resistivity at 1e20 per cm³ changes by 0.82% without the finest mesh of wavevectors, by relaxation times, and by 4.8% if the second neighbours' own force constants come from the strain alone.", "The pure crystal's own force constants and scattering rates were calculated once beforehand, in 138 core-hours, which the runs below leave out.", "VASP prints its BRMIX warning once in a charged cell's first, rough run, since that starts from neutral atoms' density. That one is harmless."]}, "run_times": ["r²SCAN relaxation in VASP, 2 runs (65 to 217 atoms): 692 to 1,393 s each on 32 vCPUs (AMD EPYC).", "r²SCAN relaxation in VASP (65 atoms): 59 s on 16 vCPUs (Intel Xeon).", "r²SCAN force constants in VASP (65 atoms): 1,138 s on 16 vCPUs (Intel Xeon).", "the change in the force constants, and the supercell's stability, 4 runs: 2 s each on 4 vCPUs (AMD EPYC, Intel Xeon).", "r²SCAN force constants in VASP, 3 runs (217 atoms): 1,517 to 1,842 s each on 32 vCPUs (AMD EPYC).", "the T-matrix, and the Boltzmann equation in phono3py, 3 runs: 332 to 374 s each on 16 vCPUs (Intel Xeon).", "the scattering's phase shifts, for any resonances, 3 runs: 55 to 74 s each on 16 vCPUs (AMD EPYC, Intel Xeon).", "HSE06 relaxation in VASP (65 atoms): 185 s on 16 vCPUs (Intel Xeon).", "HSE06 force constants in VASP (65 atoms): 1,702 s on 16 vCPUs (AMD EPYC).", "PBEsol relaxation in VASP (65 atoms): 57 s on 16 vCPUs (Intel Xeon).", "PBEsol force constants in VASP (65 atoms): 317 s on 16 vCPUs (AMD EPYC)."]}